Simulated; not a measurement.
{"formula": "LaRhAs", "space_group": "I4_1md", "property": "plasma frequency and Fermi velocity", "method": {"name": "r²SCAN", "program": "The DFT code and BoltzTraP2 26.3.1", "known_error": "In our tests on 28 metals, its plasma frequencies missed the measured ones by 13% in the median and were mostly too high, most of all in the magnets Fe and FeSn, at 1.7 and 2.6 times the measured."}, "notes": ["BoltzTraP2 interpolated the bands from 351 irreducible k-points. The sums over the Fermi surface are at 300 K, without spin–orbit coupling. The plasma frequency is Drude's, unscreened. All electrons are taken to have one mean free path λ, which isn't calculated. Correlations that make electrons heavier are left out."], "values": {"plasma_frequency_eV": 3.04, "rms_fermi_velocity_1e5_m_per_s": 4.0, "resistivity_times_mean_free_path_1e-16_ohm_m2": 22.2, "lowest_plasma_frequency_eV": 2.42, "highest_plasma_frequency_eV": 3.31, "resistivity_times_mean_free_path_along_best_axis_1e-16_ohm_m2": 19.0, "resistivity_times_mean_free_path_along_worst_axis_1e-16_ohm_m2": 33.3}, "structure": {"cell": {"a": 4.197, "c": 15.003}, "sites": [["La", "4a", 0, 0, 0], ["Rh", "4a", 0, 0, 0.4154], ["As", "4a", 0, 0, 0.5801]], "relaxed_in": "r²SCAN", "starting_structure": "a measured one from the Crystallography Open Database"}, "ground_state": {"method": "r²SCAN", "program": "dft", "energy_above_hull_meV_per_atom": 0, "magnetic_order": "none"}, "notes_on_the_results": {"notes": ["The plasma frequency is 3.31 eV in the ab plane and 2.42 along c, with a root mean square of 3.04.", "The resistivity times λ is 19.0 × 10⁻¹⁶ Ω m² in the ab plane and 33.3 along c, with a harmonic mean of 22.2."]}, "run_times": {"this_property": ["r²SCAN single point with band energies, 2 runs (6 atoms, 400 k-points): 14 s (bands at 60 k-points) and 22 s (bands at 161 k-points) on 4 vCPUs (AMD EPYC).", "r²SCAN single point with band energies, 3 runs (6 atoms, 400 k-points): from 13 s (bands at 351 k-points) to 18 s (bands at 320 k-points) on 16 vCPUs, summing to 49 s.", "BoltzTraP2, band interpolation and Boltzmann transport, 3 runs (6 atoms, 4 bands): from 3 s (161 irreducible k-points) to 4 s (351 irreducible k-points) on 4 vCPUs (Intel Xeon), summing to 11 s.", "Together these used 16 vCPU-minutes."]}}